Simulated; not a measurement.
{"material": "R-3m Y₂C(0001) on I4₁/amd Mo₂N(001)", "family": "joints between two conductors", "design": {"substrate": "Mo2N", "film": "Y2C", "fit": 1}, "method": "One abrupt interface between two stoichiometric slabs in vacuum, at 0 K, with the film strained to the substrate. Indices are on the axes of each space group's standard setting. Each crystal was relaxed beforehand in r²SCAN+rVV10 in VASP. The learned potential PET-MAD ranked its faces and endings, and with D3 chose the arrangement, and but for magnetic metals and some other magnets set the film's thinning and inner displacements and each slab's far face, which DFT holds as they are. r²SCAN+rVV10 in our DFT code (PAW, 480 eV, dipole correction) relaxed up to 6 Å on each side of the interface, and the same atoms of each slab alone, for up to three pairs of endings. The values are those of the pair with the highest work of separation less the cost of its two cuts, which is the potential's less what the bare slabs gain in DFT.", "check_against_measurements": {"summary": "The works were compared with published values for 30 pairs. The 6 pairs of solid elements, whose values rest on estimated surface energies, were 0.27 J/m² off (root mean square), but the 24 of a metal on a carbide, nitride or boride, mostly measured as liquid drops and then raised by 28% (the median by which the solid metals' calculated surface energies exceed their liquids' measured surface tensions), were 1.3 J/m² too high on average, and their differences hardly beat predicting none (1.15 against 1.26 J/m²). The work functions of 41 faces, nearly all of elements, were 0.31 eV off, and 0.11 eV too low on average. Works between other compounds, and the distance, are unchecked. About a fifth of the library was added after this comparison: most of its magnets, ordered alloys and semimetals, every crystal of over 24 atoms, and those with Pr, Nd or a noble gas.", "properties": {"work of separation": {"bar": "missed, with an error in a change of 1.18 J/m², against a bar of 0.45 and 1.44 for predicting no change", "least_change_taken_as_resolved": "1.45 J/m²"}, "contact potential": {"bar": "missed, with an error in a change of 0.41 eV, against a bar of 0.30 and 0.82 for predicting no change", "least_change_taken_as_resolved": "0.45 eV"}}}, "warnings": ["Nothing tests how far the two crystals would react in time, or whether this interface could be grown. Other faces, endings or oxygen contents can give very different values."], "substrate": {"formula": "Mo2N", "space_group": "I4_1/amd", "lattice_lengths_A": [4.255, 4.255, 7.913], "face": "(001)", "cells_in_the_ending": 1, "outer_planes_before_relaxing": "Mo₂N, Mo₂N at 2.1 Å", "on_the_relaxed_bare_face": "each element's outermost atom lies at a depth of 0.0 Å for N and 0.3 Å for Mo", "bare_work_function_eV": 3.77}, "film": {"formula": "Y2C", "space_group": "R-3m", "lattice_lengths_A": [3.61, 3.61, 18.305], "face": "(0001)", "cells_in_the_ending": 1, "outer_planes_before_relaxing": "Y, C at 1.3 Å, Y at 2.7 Å", "on_the_relaxed_bare_face": "each element's outermost atom lies at a depth of 0.0 Å for Y and 1.3 Å for C", "note": "The lattice lengths are the unstrained crystal's, and the bare levels the strained film's.", "bare_work_function_eV": 4.1}, "fit": "5 cells of Y₂C(0001) on 3 of Mo₂N(001), with [10-10] along [110], in 54.3 Å² and 84 atoms; the film is strained by +0.0% and −3.8% in the plane and +1.4% along its normal", "values": {"work_of_separation_J_per_m2": 2.94, "shortest_distance_across_A": 2.51, "contact_potential_eV": 0.33}, "standard_errors": {}, "definitions": {"work_of_separation_J_per_m2": "The energy to part the interface into two relaxed slabs, with the film still strained.", "shortest_distance_across_A": "The shortest distance between an atom of the substrate and one of the film.", "contact_potential_eV": "The film's work function less the substrate's, on the bare faces that join."}, "search": ["the learned potential PET-MAD, with D3's dispersion, relaxed 32 placings, and has a work of separation of 2.94 J/m² for this one", "Mo₂N ends, before relaxing and in one cell of its face, in Mo₂N, Mo₂N at 2.1 Å", "Y₂C ends, before relaxing and in one cell of its face, in Y, C at 1.3 Å, Y at 2.7 Å"], "other_endings": [], "bonding": "shortest distance across 2.51 Å (Y–N, the film's atom first); contacts within 1.17 times their covalent radii and 0.7 Å of both atoms' shortest: Y–N 7.4 per nm² at 2.51–3.02 Å, Y–Mo 18.4 per nm² at 3.12–3.45 Å", "structure": {"cell_A": [[4.255, 4.255, 0.0], [-8.51, 4.255, 0.0], [0.0, 0.0, 35.84]], "symbols": "Mo N Mo Mo N Mo Mo N Mo Mo N Mo Mo N Mo Mo N Mo Mo N Mo Mo N Mo Mo N Mo Mo N Mo Mo N Mo Mo N Mo Mo N Mo Mo N Mo Mo N Mo Mo N Mo Mo N Mo Mo N Mo Y C Y Y C Y Y C Y Y C Y Y C Y Y C Y Y C Y Y C Y Y C Y Y C Y", "substrate_atoms": 54, "positions_from_the_learned_potential_A": [[-2.15, 6.51, 7.38], [-4.28, 6.31, 7.09], [-4.27, 4.22, 7.43], [-2.15, 4.26, 9.14], [-2.17, 6.36, 9.38], [-0.03, 6.33, 9.26], [-4.29, 4.28, 11.18], [-2.18, 4.26, 11.26], [-2.11, 6.39, 11.45], [-4.27, 6.39, 13.05], [-4.17, 4.25, 13.26], [-6.32, 4.25, 13.34], [-2.08, 6.4, 15.26], [-4.2, 6.38, 15.11], [-4.18, 4.25, 15.39], [-2.03, 4.27, 17.16], [-2.09, 6.39, 17.38], [0.05, 6.33, 17.16], [2.1, 2.26, 7.38], [-0.03, 2.05, 7.09], [-4.27, 8.48, 7.43], [-6.41, 4.26, 9.14], [2.09, 2.11, 9.38], [-4.28, 6.33, 9.26], [-0.03, 0.02, 11.18], [-6.43, 4.26, 11.26], [-6.37, 6.39, 11.45], [-0.01, 2.13, 13.05], [-8.43, 4.26, 13.26], [2.19, 4.25, 13.33], [-6.33, 6.37, 15.26], [0.05, 2.13, 15.12], [-8.48, 4.27, 15.39], [-6.3, 4.25, 17.12], [-6.35, 6.38, 17.38], [-4.22, 6.41, 17.13], [-2.15, 2.26, 7.38], [-0.03, 6.31, 7.09], [-0.01, 4.22, 7.43], [2.1, 4.26, 9.14], [-2.17, 2.11, 9.38], [-0.03, 2.08, 9.26], [-0.03, 4.28, 11.18], [2.08, 4.26, 11.26], [-2.11, 2.13, 11.45], [-0.02, 6.38, 13.06], [0.08, 4.26, 13.26], [-2.06, 4.26, 13.33], [-2.08, 2.13, 15.32], [-4.19, 2.13, 15.12], [0.04, 4.25, 15.38], [2.12, 4.24, 17.15], [-2.09, 2.13, 17.52], [0.03, 2.17, 17.16], [-6.02, 5.91, 28.75], [0.51, 2.23, 27.43], [-7.43, 4.5, 26.04], [0.53, 2.25, 22.53], [-7.4, 4.52, 21.25], [-6.01, 5.97, 19.79], [-0.06, 4.21, 28.75], [-2.04, 4.78, 27.43], [-1.47, 2.8, 26.04], [-2.0, 4.79, 22.53], [-1.43, 2.82, 21.21], [0.0, 4.24, 19.79], [-0.91, 0.81, 28.75], [1.36, 5.63, 27.43], [1.93, 3.65, 26.04], [1.4, 5.66, 22.54], [1.97, 3.69, 21.25], [-0.85, 0.8, 19.82], [-2.61, 6.76, 28.75], [-4.6, 7.33, 27.43], [-4.02, 5.35, 26.04], [-4.55, 7.34, 22.54], [-3.99, 5.38, 21.25], [-2.51, 6.78, 19.79], [-3.46, 3.36, 28.75], [-5.45, 3.93, 27.43], [-0.62, 6.2, 26.04], [-5.42, 3.96, 22.54], [-0.56, 6.24, 21.24], [-3.42, 3.45, 19.82]], "relaxed_positions_A": [[-2.15, 6.51, 7.38], [-4.28, 6.31, 7.09], [-4.27, 4.22, 7.43], [-2.15, 4.26, 9.14], [-2.17, 6.36, 9.38], [-0.03, 6.33, 9.26], [-4.29, 4.28, 11.18], [-2.18, 4.26, 11.26], [-2.11, 6.39, 11.45], [-4.26, 6.39, 13.07], [-4.24, 4.25, 13.29], [-6.37, 4.25, 13.36], [-2.13, 6.4, 15.25], [-4.25, 6.38, 15.13], [-4.23, 4.25, 15.43], [-2.1, 4.3, 17.18], [-2.12, 6.4, 17.36], [-0.0, 6.36, 17.22], [2.1, 2.26, 7.38], [-0.03, 2.05, 7.09], [-4.27, 8.48, 7.43], [-6.41, 4.26, 9.14], [2.09, 2.11, 9.38], [-4.28, 6.33, 9.26], [-0.03, 0.02, 11.18], [-6.43, 4.26, 11.26], [-6.37, 6.39, 11.45], [-0.0, 2.13, 13.07], [-8.5, 4.26, 13.29], [2.13, 4.25, 13.36], [-6.38, 6.37, 15.24], [-0.01, 2.13, 15.15], [-8.5, 4.27, 15.43], [-6.36, 4.26, 17.15], [-6.36, 6.38, 17.35], [-4.25, 6.39, 17.18], [-2.15, 2.26, 7.38], [-0.03, 6.31, 7.09], [-0.01, 4.22, 7.43], [2.1, 4.26, 9.14], [-2.17, 2.11, 9.38], [-0.03, 2.08, 9.26], [-0.03, 4.28, 11.18], [2.08, 4.26, 11.26], [-2.11, 2.13, 11.45], [-0.01, 6.38, 13.08], [0.01, 4.25, 13.3], [-2.12, 4.24, 13.36], [-2.12, 2.13, 15.35], [-4.23, 2.13, 15.15], [0.02, 4.25, 15.45], [2.12, 4.23, 17.18], [-2.11, 2.14, 17.55], [0.02, 2.15, 17.23], [-6.0, 5.89, 28.79], [0.52, 2.21, 27.47], [-7.41, 4.48, 26.07], [0.5, 2.25, 22.59], [-7.42, 4.53, 21.31], [-6.06, 6.01, 19.82], [-0.04, 4.19, 28.79], [-2.03, 4.76, 27.47], [-1.45, 2.78, 26.07], [-2.05, 4.82, 22.6], [-1.47, 2.84, 21.31], [-0.03, 4.25, 19.87], [-0.9, 0.79, 28.79], [1.37, 5.61, 27.47], [1.95, 3.63, 26.07], [1.36, 5.67, 22.62], [1.94, 3.72, 21.34], [-0.88, 0.83, 19.91], [-2.6, 6.74, 28.79], [-4.58, 7.32, 27.47], [-4.01, 5.33, 26.07], [-4.59, 7.35, 22.59], [-4.02, 5.4, 21.31], [-2.52, 6.77, 19.82], [-3.45, 3.34, 28.79], [-5.43, 3.91, 27.47], [-0.6, 6.18, 26.07], [-5.46, 3.97, 22.59], [-0.59, 6.24, 21.33], [-3.45, 3.47, 19.91]], "largest_force_eV_per_A": 0.049}, "run_times": ["structure search with the learned potential PET-MAD and D3 (84 atoms): 115 s on 16 vCPUs (AMD EPYC).", "r²SCAN+rVV10 relaxation of a slab in our DFT code, 2 runs (54 to 84 atoms): 79 to 300 s each on 16 vCPUs (AMD EPYC).", "r²SCAN+rVV10 single point of a slab in our DFT code, 2 runs (54 to 84 atoms): 51 to 137 s each on 16 vCPUs (AMD EPYC).", "r²SCAN+rVV10 relaxation of a slab in our DFT code (30 atoms): 84 s on 16 vCPUs (AMD EPYC).", "r²SCAN+rVV10 single point of a slab in our DFT code (30 atoms): 107 s on 16 vCPUs (Intel Xeon)."]}